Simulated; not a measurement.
{"formula": "Mg8Pt6Sb", "space_group": "R-3", "property": "orbital make-up of the electronic states", "method": {"name": "r²SCAN, with Löwdin's projections of the states", "program": "our DFT code", "known_error": "In our tests on 61 crystals, our DFT code and VASP agreed within 0.05 eV on a centre and 1 point on a share nine times in ten, but another choice of orbitals often changes a share by 10 to 60% of itself, and typically moves a centre by 0.1 eV, or by 0.3 for an early metal's d and 0.7 for a metal's p."}, "notes": ["Our DFT code projects the states on free atoms' orbitals, made orthogonal by Löwdin's method, and our own script averages over energy, so counts and shares are approximate.", "A shell's centre is the mean energy of the middle 80% of its filled states, over all its element's atoms, and its marks are the means around their 10% and 90% points. Its count includes its share of the bonds, so a formally empty shell has one too.", "Energies are from the Fermi level, and states are counted down to −12 eV, or −17 for Sb 5s and Sb 5p. A shell may have gaps between its marks, so its centre is a mean and needn't be a level. Weight in a distant band can pull a mark far out, and the centre too.", "Densities of states are of both spins, and are converged to about 5%, except beside narrow peaks and in dips. Those at the Fermi level are averaged over about 0.1 eV, so beside a steep edge they take in its tail.", "These states are calculated without spin–orbit coupling, which would split Pt 5d and Sb 5p."], "caution": "Some of these results are doubtful; see the notes after them.", "structure": {"cell": {"a": 7.697, "c": 16.35}, "sites": [["Mg", "6c", 0, 0, 0.3337], ["Mg", "18f", -0.0001, 0.3373, 0.8826], ["Pt", "18f", 0.0006, 0.6645, 0.9484], ["Sb", "3a", 0, 0, 0]], "relaxed_in": "r²SCAN", "starting_structure": "a calculated one from the Alexandria database"}, "values": {"filled_shells": {"Pt 5d": {"electrons_per_atom": 9.4, "centre_eV": -3.21, "lower_mark_eV": -4.7, "upper_mark_eV": -1.9}, "Sb 5s": {"electrons_per_atom": 1.7, "centre_eV": -10.01, "lower_mark_eV": -11.3, "upper_mark_eV": -2.3}, "Sb 5p": {"electrons_per_atom": 3.7, "centre_eV": -4.27, "lower_mark_eV": -7.1, "upper_mark_eV": -0.5}}, "states_at_the_fermi_level_per_eV_per_atom": 0.41, "mean_states_per_eV_per_atom_in_ranges_from_the_fermi_level": {"−1.5 to 0 eV": 0.33, "−0.3 to 0 eV": 0.42, "0 to 0.3 eV": 0.36, "0 to 1.5 eV": 0.3}, "shares_at_the_fermi_level_percent": {"Pt 5d": 20, "Sb 5p": 12, "Sb 5s": 1, "the rest": 67}, "states_at_the_fermi_level_per_eV_per_atom_of_its_element": {"Pt 5d": 0.21, "Sb 5s": 0.046, "Sb 5p": 0.76}}, "ground_state": {"method": "r²SCAN", "program": "our DFT code", "energy_above_hull_meV_per_atom": 109, "magnetic_order": "none"}, "notes_on_the_results": {"notes": ["Within 1.5 eV of the Fermi level the density of states, per eV and atom and averaged over about 0.1 eV, is highest (0.44) at −0.25 eV. Within 1.5 eV of the Fermi level it is lowest (0.25) at +1.15 eV.", "The rest of the states lies in shells that aren't named, such as most elements' outer s, or in no orbital, as between the atoms. At the Fermi level it is so large that the named shells are a poor description. Most metals' empty p shells aren't projected on, so their neighbours' counts and shares take in part of that weight."]}, "run_times": {"this_property": ["Our DFT code, r²SCAN single point with density of states (15 atoms, 6×6×6 k-mesh, 11×11×11 k-mesh for the density of states): 56 s on 16 vCPUs (Intel Xeon)."]}}